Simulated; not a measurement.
{"formula": "SrAuTeO6", "space_group": "C2", "property": "Bader charges", "method": {"name": "r²SCAN, with Bader's analysis of the density", "program": "our DFT code", "known_error": "In our tests on over 100 crystals, our DFT code's and VASP's mean charges of an element differed by 0.01 e in the median, and by about 0.3 e at most, in perchlorates, where our DFT code's match a calculation with all the electrons."}, "notes": ["Sites are numbered by element in the order of the structure's list, and are given only where an element's atoms differ by 0.05 e or more.", "A Bader charge is not an oxidation state: in a salt it's usually smaller, and in an alloy it also counts how the atoms share the space.", "Our own script averages the atoms' charges, and gives any maximum of the density on a bond between two like atoms of a non-metal or metalloid to those atoms.", "The values leave out spin–orbit coupling.", "The remaining notes are on the crystal's structure and ground state.", "r²SCAN can choose the wrong magnetic order, or give one to a crystal that really has none."], "caution": "The crystal's structure or ground state is in some doubt; see the notes after the results.", "structure": {"cell": {"a": 5.429, "b": 9.096, "c": 5.359, "beta": 91.46}, "sites": [["Sr", "2a", 0, 0, 0], ["Au", "2b", 0, 0.6715, 0.5], ["Te", "2b", 0, 0.3366, 0.5], ["O", "4c", 0.129, 0.5008, 0.7012], ["O", "4c", 0.1546, 0.2026, 0.725], ["O", "4c", 0.1963, 0.8279, 0.6903]], "relaxed_in": "r²SCAN", "starting_structure": "a calculated one from the Alexandria database"}, "values": {"mean_charges_e": {"Sr": 1.72, "Au": 1.46, "Te": 3.38, "O": -1.09}, "charges_of_unlike_sites_e": {"O1": -1.07, "O2": -1.12, "O3": -1.09}, "mean_basin_volumes_Å3": {"Sr": 17.9, "Au": 14.4, "Te": 8.7, "O": 15.2}}, "ground_state": {"method": "r²SCAN", "program": "our DFT code", "energy_above_hull_meV_per_atom": 78, "magnetic_order": "antiferromagnetic"}, "notes_on_the_results": {"notes": ["The remaining notes are on the crystal's structure and ground state.", "Without a U, the gap in r²SCAN of a compound with moments on an open d shell can be several times too narrow."]}, "run_times": {"this_property": ["Our DFT code, r²SCAN single point with Bader charges (18 atoms, 144 k-points, spin-polarised): 41 s on 16 vCPUs (AMD EPYC)."]}}